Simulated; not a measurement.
{"formula": "C32H28Co3N6O10", "space_group": "P-1", "property": "magnetic ground state among collinear orders", "method": {"name": "r²SCAN+rVV10", "program": "dft", "known_error": "On insulators without a U in our tests, it told rightly whether a magnet has a net moment or is an antiferromagnet in 124 of 135, missed measured ordered moments by 0.4 μB on average, and gave an order to 9 of 22 that really have none. Its competing phases and elements may have used any of our builds. Put on one zero, their energies agreed within 0.13 meV per atom in nine of ten, but about one magnetic run in fifty ended in another state."}, "notes": ["The moments are spins alone, and a site's is that within a sphere whose radius is about 0.4 of its atom's shortest bond.", "A label such as N1 counts that element's sites, in the structure's order.", "Without a U, the gap in r²SCAN+rVV10 of a compound with moments on an open d shell can be several times too narrow."], "caution": "Some of these results are doubtful; see the notes after them.", "values": {"magnetic_order": "ferrimagnetic", "kind_of_order_is_decided_in_this_method": false, "net_moment_μB_per_formula_unit": 3.0, "magnetisation_T": 0.045, "site_moments_μB": {"N1": -0.03, "Co1": -2.54, "Co2": 2.38, "O2": 0.04, "O5": 0.04}, "list_of_orders": [{"order": "spins opposed in all of the Co1–Co2 pairs at 3.32 Å, all of the Co2–Co2 pairs at 5.25 Å, all at 6.92 Å and all at 8.66 Å", "energy_meV_per_magnetic_atom": -5.1}, {"order": "spins opposed in all of the Co1–Co2 pairs at 3.32 Å, none of the Co2–Co2 pairs at 5.25 Å, all at 6.92 Å and all at 8.66 Å", "energy_meV_per_magnetic_atom": -5.1}, {"order": "spins opposed in all of the Co1–Co2 pairs at 3.32 Å, all of the Co2–Co2 pairs at 5.25 Å, none at 6.92 Å and all at 8.66 Å", "energy_meV_per_magnetic_atom": -5.1}, {"order": "the ground state's order (spins opposed in all of the Co1–Co2 pairs at 3.32 Å, none of the Co2–Co2 pairs at 5.25 Å, none at 6.92 Å and none at 8.66 Å)", "energy_meV_per_magnetic_atom": -4.9}, {"order": "parallel spins", "energy_meV_per_magnetic_atom": 0}]}, "structure": {"cell": {"a": 8.19, "b": 9.892, "c": 10.139, "alpha": 88.75, "beta": 88.26, "gamma": 69.53}, "sites": [["N", "2i", 0.143, 0.7756, 0.0306], ["N", "2i", 0.3534, 0.8978, 0.4352], ["N", "2i", 0.4784, 0.0343, 0.7076], ["H", "2i", -0.0087, 0.7125, 0.9049], ["H", "2i", 0.0327, 0.728, 0.5998], ["H", "2i", 0.0486, 0.1146, 0.4939], ["H", "2i", 0.036, 0.4797, 0.6658], ["H", "2i", 0.1418, 0.2365, 0.7751], ["H", "2i", 0.1517, 0.4477, 0.9409], ["H", "2i", 0.2356, 0.1915, 0.2507], ["H", "2i", 0.222, 0.5505, 0.5022], ["H", "2i", 0.2743, 0.2249, 0.4137], ["H", "2i", 0.2716, 0.0848, 0.995], ["H", "2i", 0.2636, 0.9078, 0.5114], ["H", "2i", 0.3075, 0.8197, 0.1586], ["H", "2i", 0.4686, 0.5598, 0.2161], ["H", "2i", 0.4815, 0.6169, 0.5578], ["Co", "1a", 0, 0, 0], ["Co", "2i", 0.3565, 0.9179, 0.8045], ["C", "2i", 0.0283, 0.9107, 0.7033], ["C", "2i", 0.053, 0.159, 0.3946], ["C", "2i", 0.0999, 0.6738, 0.9712], ["C", "2i", 0.1661, 0.4048, 0.6429], ["C", "2i", 0.1859, 0.5278, -0.0069], ["C", "2i", 0.2228, 0.2698, 0.7042], ["C", "2i", 0.235, 0.1528, 0.3523], ["C", "2i", 0.2743, 0.7335, 0.1157], ["C", "2i", 0.2722, 0.4459, 0.5508], ["C", "2i", 0.3185, 0.484, 0.0839], ["C", "2i", 0.3635, 0.5897, 0.1466], ["C", "2i", 0.3695, 0.0064, 0.3584], ["C", "2i", 0.3898, 0.1766, 0.6703], ["C", "2i", 0.4096, 0.3261, 0.1098], ["C", "2i", 0.4394, 0.3542, 0.5173], ["C", "2i", 0.4954, 0.2198, 0.5792], ["O", "2i", 0.0511, 0.0482, 0.1904], ["O", "2i", 0.1774, 0.9175, 0.6707], ["O", "2i", 0.2229, 0.0268, 0.9443], ["O", "2i", 0.3634, 0.2358, 0.0527], ["O", "2i", 0.4669, 0.7079, 0.8075]], "relaxed_in": "r²SCAN+rVV10", "starting_structure": "a measured one from the Crystallography Open Database"}, "ground_state": {"method": "r²SCAN+rVV10", "program": "dft", "energy_above_hull_meV_per_atom": 164}, "notes_on_the_results": {"notes": ["By their coarse meshes of k-points, the list's energies can be several meV off.", "The magnetic order is undecided, since the lowest states are too close to rank with confidence. One of them has opposed spins and no net moment, and the values are for another. Spins are opposed in all of the Co1–Co2 pairs at 3.34 Å.", "No state is clearly lower than this one, of those found from 19 collinear starts. The list's distances and energies, per Co, are from rougher runs with fewer k-points, on the structure relaxed from parallel spins. With the two compared states relaxed and with the full k-points, this state lies 6.0 meV per Co below parallel spins. The gap depends on the order: in r²SCAN+rVV10 and on the same k-points, another state, with opposed spins and no net moment, has a gap that is 0.06 eV wider. The list leaves out further states, from −5.1 up."]}}